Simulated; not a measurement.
{"formula": "C12H16CoN2O6", "space_group": "C2/c", "property": "effective masses", "method": {"name": "r²SCAN+rVV10 without spin–orbit coupling or phonons, as the bare bands' conductivity masses, averaged over each edge's carriers at 300 K", "program": "The DFT code and BoltzTraP2 26.3.1"}, "notes": ["A carrier's mass is the harmonic mean over directions.", "The distance to the next band is the least at one k-point, among the states within 0.1 eV of the edge.", "The moments are held in their order, which a real crystal may have lost at 300 K. Another order, even of nearly the same energy, can halve or double a heavy mass.", "Values are capped at 50 mₑ. A heavier mass is only rough, and the interpolation's noise can make it far too light.", "The remaining notes are on the crystal's structure and ground state.", "Without a U, the gap in r²SCAN+rVV10 of a compound with moments on an open d shell can be several times too narrow.", "r²SCAN+rVV10 can choose the wrong magnetic order, or give one to a crystal that really has none."], "caution": "Some of these results are doubtful; see the notes after them.", "values": {"electron_mass_mₑ": "over 50", "electron_masses_by_direction_mₑ": {"along b": "over 50", "along a": "over 50", "normal to the ab plane": "over 50"}, "electron_density_of_states_mass_mₑ": 14, "effective_density_of_conduction_states_at_300_K_per_cm3": 1.4e+21, "conduction_bottom_at": "Γ", "distance_to_the_next_conduction_band_of_its_spin_eV": 0.49, "hole_mass_mₑ": 49, "hole_masses_by_direction_mₑ": {"along a": 19, "along b": "over 50", "normal to the ab plane": "over 50"}, "hole_density_of_states_mass_mₑ": 15, "effective_density_of_valence_states_at_300_K_per_cm3": 1.5e+21, "valence_top_at": "Γ", "distance_to_the_next_valence_band_of_its_spin_eV": 0.07}, "structure": {"cell": {"a": 15.964, "b": 6.175, "c": 14.231, "beta": 107.87}, "sites": [["N", "8f", 0.1158, 0.1726, 0.9418], ["H", "8f", 0.0192, 0.2432, 0.1541], ["H", "8f", 0.0803, 0.4248, 0.6242], ["H", "8f", 0.081, 0.4901, 0.9519], ["H", "8f", 0.1308, 0.0498, 0.682], ["H", "8f", 0.1393, 0.1524, 0.431], ["H", "8f", 0.1734, 0.404, 0.7892], ["H", "8f", 0.2078, 0.3522, 0.1667], ["H", "8f", 0.2509, 0.4394, 0.6404], ["Co", "4c", 0.25, 0.25, 0], ["C", "8f", 0.0004, 0.079, 0.3692], ["C", "8f", 0.0337, 0.2935, 0.6161], ["C", "8f", 0.0555, 0.3304, 0.9269], ["C", "8f", 0.0618, 0.0849, 0.6467], ["C", "8f", 0.0883, 0.0295, 0.4146], ["C", "8f", 0.2024, 0.4475, 0.3299], ["O", "8f", 0.1995, 0.2771, 0.2803], ["O", "8f", 0.2201, 0.4267, 0.111], ["O", "8f", 0.2359, 0.4609, 0.4217]], "relaxed_in": "r²SCAN+rVV10", "starting_structure": "a measured one from the Crystallography Open Database"}, "ground_state": {"method": "r²SCAN+rVV10", "program": "dft", "energy_above_hull_meV_per_atom": 160, "magnetic_order": "antiferromagnetic", "kind_of_order_is_decided_in_this_method": false}, "notes_on_the_results": {"notes": ["Electrons, whose edge lies at Γ: 65 mₑ along b, 94 along a and over 100000 normal to the ab plane, with a harmonic mean of 110. Their density-of-states mass, with all bands and valleys, is 14.4 mₑ. At the edge's own wavevector, the next band of its spin lies 0.56 eV higher. Among the states within 0.1 eV of the edge, that vertical distance falls to about 0.49 eV.", "Holes, whose edge lies at Γ: 19.4 mₑ along a, 110 along b and 25000 normal to the ab plane, with a harmonic mean of 49.4. Their density-of-states mass, with all bands and valleys, is 15.1 mₑ. At the edge's own wavevector, the next band of its spin lies 0.14 eV lower. Among the states within 0.1 eV of the edge, that vertical distance falls to about 0.07 eV.", "The gap of these bands, 1.77 eV, is well under HSE06's, 4.09, but HSE06 can overstate the gaps of such compounds, so either may be the nearer.", "The remaining notes are on the crystal's structure and ground state.", "Its volume ends 7% smaller than in the measured structure from which it began. The calculation leaves out thermal and zero-point expansion.", "The magnetic order is undecided, since the lowest states are too close to rank with confidence."], "on_the_method": {"known_error": "We have no test on magnets or on crystals of molecules or on bands as narrow as its electrons' and holes', whose masses depend strongly on the functional, and whose real carriers often hop as small polarons."}}, "run_times": {"this_property": ["r²SCAN+rVV10 single point with band energies, 4 runs (74 atoms, 72 k-points, spin-polarised): from 1.9 min (bands at 28 k-points) to 5.5 min (bands at 320 k-points) on 16 vCPUs, summing to 15 min.", "BoltzTraP2, band interpolation and Boltzmann transport (74 atoms, 8 bands, 50 irreducible k-points): 3 s on 4 vCPUs (AMD EPYC).", "Together these used 4.0 vCPU-hours."]}}